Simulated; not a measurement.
{"film": "amorphous Al₃O₃N", "guest": "Co", "charge": "+1", "method": "Plane-wave PAW DFT in our DFT code, at Γ, in fixed periodic cells with one added atom of the guest. Many starts were proposed by a learned potential, and r²SCAN found every structure here, with a cutoff of 330 eV, coarse grids and a held total spin. Energies are single points at those structures, with a free spin and the program's search for lower electronic states, in r²SCAN, r²SCAN+rVV10 and PBEsol at 570 eV, and in HSE06 and DD-PBE0 at 510 eV. (The cutoffs are smooth, and the program's warnings quote their upper ends, 10% higher.) Another method may prefer another site, spin or path than r²SCAN's. DD-PBE0 is PBE0 with 1/ε∞ of exact exchange, here 0.31. A full shell with a wide gap was tested for a magnetic state only in r²SCAN. There is no spin–orbit coupling, and no thermal or zero-point term. A cell's highest filled and lowest empty Kohn–Sham levels are given where they lie at the guest, shifted for its images, which can put them outside the gap.", "cells": "The film is modelled by 6 periodic cells, with no surface, which were chosen from 12 for a low energy and a wide gap. First the learned potential PET-MAD-S 1.6 quenched them from the melt at a median rate of about 60 K/ps, with springs to keep hot anions from pairing. r²SCAN, in an earlier build of our DFT code, then aged each by keeping whichever of over 100 local disturbances lowered it, and r²SCAN+rVV10 relaxed it to zero stress. This record uses 2 of them.", "check_against_measurements": "This film and charge haven't been checked. In the method's main check, which it missed, singly charged ions' barriers in SiO₂ and As₂Se₃ were about a quarter too low. Six looser comparisons were from 56% too low to 31% too high, and four disputed or doubtful measurements were missed by factors of 2 to 9.", "known_errors": "Cells' barriers scatter by a median 21% of their mean. A missed chain leaves a barrier too high, and a missed site too low. Searched twice as hard from another seed, 11 barriers under 2.8 eV moved by a mean of 7% (37% at worst). Higher ones are usually too high: 11 moved by a mean of 12% (39% at worst), mostly downwards. The RPA, at r²SCAN's structures, differed from 113 full shells' barriers by a mean of 4%, and VASP's r²SCAN from 14 barriers by 1%. In cells four times as large, 9 barriers at charge +1 moved by a mean of 1.4%, and 3 other saddles weren't found again. Real films have rarer and deeper traps, and other defects, than a few small cells do.", "film_alone": {"atoms_in_a_cell": {"Al": 48, "N": 16, "O": 48}, "density_g_per_cm3": 3.19, "r²SCAN_permittivity_at_Γ_as_a_median_of_three_cells": {"static": 8.93, "optical": 3.19}, "gap_at_Γ_eV": {"r²SCAN": 3.8, "r²SCAN+rVV10": 3.74, "PBEsol": 3.14, "HSE06": 4.7, "DD-PBE0": 5.99}}, "definitions": "A cell's barrier is the highest top on the lowest chain of hops found that takes the guest from its lowest site to a site at least 10 Å away, and counts from the lowest site. The search, in r²SCAN, pulled the guest from the low sites in many directions, ran elastic bands between some of them, converged the saddles that mattered, and relaxed to both sides of each. The other methods were run only at the first site and r²SCAN's one or two highest tops, so they can miss their own highest. It's that atom's own barrier, with no field and no other defect. The charge is the whole cell's, and the barrier has no correction for its images. The film's strain energy is that of its atoms as they stand, with the guest taken away, over the untouched film. Its lasting change compares the last site with the first, each emptied and relaxed. Two of the film's atoms count as bonded up to 0.33 Å over their covalent radii's sum, unless both are Si, Ge, B or P and they share two or more N, O or C neighbours. A bond is listed as broken or made only if their distance also changes by over 0.5 Å, and a metal's contacts with metals, Si or Ge aren't listed.", "this_charge's_mean_energy_over_the_stablest_at_mid-gap_eV": {"r²SCAN": 0.0, "HSE06": 0.0}, "mean_barrier_eV": {"r²SCAN": 2.28, "r²SCAN+rVV10": 2.3, "PBEsol": 2.08, "HSE06": 2.24, "DD-PBE0": 2.25}, "methods_spread_percent_of_r²SCAN's": 10, "methods_agree_on_the_cells'_order": true, "rates": {"about": "log₁₀ of the rate a second of such a move, from each method's mean barrier, with an assumed prefactor of 10¹³ a second, no field, and the film and the charge unchanged. An error of 0.2 eV is 1.5 powers of ten at 400 °C.", "100 °C": {"r²SCAN": -17.8, "r²SCAN+rVV10": -18.1, "PBEsol": -15.1, "HSE06": -17.3, "DD-PBE0": -17.4, "r²SCAN's_slowest_and_fastest_cells": [-19.6, -15.9]}, "400 °C": {"r²SCAN": -4.1, "r²SCAN+rVV10": -4.2, "PBEsol": -2.6, "HSE06": -3.8, "DD-PBE0": -3.8, "r²SCAN's_slowest_and_fastest_cells": [-5.1, -3.0]}}, "by_cell": {"cell 1": {"search": "4 paths that a learned potential proposed, 237 pulls and 13 bands met 85 sites and 17 converged saddles, in 7,183 force calls, of which the last 3,758 gained little or nothing.", "barrier_eV": {"r²SCAN": 2.41, "r²SCAN+rVV10": 2.42, "PBEsol": 2.16, "HSE06": 2.34, "DD-PBE0": 2.35}, "r²SCAN": {"lowest_site": {"film's_bonds_changed": {"broken": {"Al–O": 1}}, "neighbours_Å": "O 1.87, N 2.00, O 2.23, O 2.35, Al 2.43", "guest's_Bader_charge_e": 0.64, "cell's_moment_μB": 2.0, "guest's_Hirshfeld_moment_μB": 1.9, "highest_filled_level": {"over_the_film's_valence_edge_eV": 1.1, "share_on_the_guest": 0.86}, "film's_strain_energy_eV": 0.89, "atoms_within_3.6_Å_of_the_guest_xyz": "O -0.46 -1.15 -1.40; N 1.22 1.38 0.78; O -1.45 0.60 1.58; O 0.03 -1.62 1.70; Al 2.04 0.87 -1.00; Al -0.03 1.55 2.33; Al -1.75 -1.24 1.85; Al 0.81 -1.39 -2.59; O 2.23 -0.53 -2.10; Al -2.02 -1.99 -1.37; Al 1.14 3.04 -0.10; N -2.78 -1.76 0.32; N 1.52 2.42 -1.83; N -1.77 1.63 -2.50; O -0.49 3.42 -0.55; Al 1.41 -1.31 2.96; Al 0.73 -3.22 1.30"}, "highest_top": {"distance_from_the_lowest_site_Å": 9.7, "film's_bonds_changed_since_then": {"broken": {"Al–O": 4}, "made": {"Al–O": 3}}, "neighbours_Å": "O 1.86, N 1.99, O 2.33, O 2.46, Al 2.47, Al 2.54", "guest's_Bader_charge_e": 0.58, "cell's_moment_μB": 2.0, "guest's_Hirshfeld_moment_μB": 1.82, "highest_filled_level": {"over_the_film's_valence_edge_eV": 0.87, "share_on_the_guest": 0.81}, "lowest_empty_level": {"over_the_film's_valence_edge_eV": 2.96, "share_on_the_guest": 0.57}, "film's_strain_energy_eV": 1.81, "atoms_within_3.6_Å_of_the_guest_xyz": "O -1.30 1.25 0.47; N 1.12 -1.12 1.21; O 1.57 -0.53 -1.63; O -2.17 -1.04 -0.51; Al 1.44 -1.94 -0.49; Al -0.63 -0.71 2.35; Al -2.36 0.84 -0.89; Al 0.08 2.43 1.25; O -1.46 0.33 -2.37; Al 2.37 0.27 1.58; Al -1.26 -1.51 -2.09; O 1.85 1.92 1.10; O -0.02 -2.59 -1.27; O -0.38 1.54 2.76; Al 2.87 0.70 -1.22; O 0.14 3.38 -0.26; O -2.28 -0.09 2.54; Al -2.21 1.64 2.06; N -1.01 -2.61 2.21; Al 0.88 -2.78 2.10"}, "hops": [{"top_eV": 1.65, "neighbours_at_the_top_Å": "O 2.08, O 2.15, O 2.28, O 2.30, Al 2.48", "next_site_eV": 1.18, "neighbours_there_Å": "O 1.98, O 2.13, O 2.19, O 2.34", "guest_moves_Å": 3.2, "film's_largest_move_Å": 0.7}, {"top_eV": 1.91, "neighbours_at_the_top_Å": "O 1.94, N 2.13, O 2.19, Al 2.41, Al 2.53", "next_site_eV": 1.27, "neighbours_there_Å": "O 1.94, O 2.06, O 2.11, O 2.20, Al 2.41", "guest_moves_Å": 2.6, "film's_largest_move_Å": 1.1, "lesser_sites_passed": 1}, {"top_eV": 1.69, "neighbours_at_the_top_Å": "O 1.90, O 1.95, O 2.22, O 2.44, Al 3.01", "next_site_eV": 1.07, "neighbours_there_Å": "O 2.07, O 2.07, O 2.12, O 2.14", "guest_moves_Å": 2.4, "film's_largest_move_Å": 0.8, "lesser_sites_passed": 1}, {"top_eV": 1.35, "neighbours_at_the_top_Å": "O 2.12, O 2.16, O 2.29, O 2.46, O 2.52", "next_site_eV": 1.17, "neighbours_there_Å": "O 2.16, O 2.17, O 2.18, O 2.22, O 2.41", "guest_moves_Å": 1.2, "film's_largest_move_Å": 0.2}, {"top_eV": 2.41, "neighbours_at_the_top_Å": "O 1.86, N 1.99, O 2.33, O 2.46, Al 2.47, Al 2.54", "next_site_eV": 1.75, "neighbours_there_Å": "O 1.89, N 2.00, O 2.19, N 2.23, Al 2.34, Al 2.46", "guest_moves_Å": 3.6, "film's_largest_move_Å": 1.4, "lesser_sites_passed": 2}], "film's_bonds_changed_at_the_end": {"broken": {"Al–O": 4}, "made": {"Al–O": 4}}, "lasting_change_in_the_film_eV": 0.62}}, "cell 2": {"search": "215 pulls and 8 bands met 82 sites and 13 converged saddles, in 5,738 force calls, of which the last 3,927 gained little or nothing.", "barrier_eV": {"r²SCAN": 2.14, "r²SCAN+rVV10": 2.18, "PBEsol": 2.0, "HSE06": 2.15, "DD-PBE0": 2.14}, "r²SCAN": {"lowest_site": {"film's_bonds_changed": "none", "neighbours_Å": "O 2.12, N 2.13, O 2.27, O 2.35, O 2.46", "guest's_Bader_charge_e": 0.68, "cell's_moment_μB": 2.0, "guest's_Hirshfeld_moment_μB": 1.88, "highest_filled_level": {"over_the_film's_valence_edge_eV": 1.84, "share_on_the_guest": 0.87}, "film's_strain_energy_eV": 0.7, "atoms_within_3.6_Å_of_the_guest_xyz": "O 0.25 -1.29 1.67; N 0.61 0.69 -1.92; O -2.06 -0.86 0.45; O 1.79 1.50 0.21; O -0.63 1.71 1.66; Al -0.89 1.76 -1.73; Al 1.76 -0.75 -1.90; Al -1.43 -1.16 2.12; Al 0.61 2.68 0.83; Al 1.76 -1.98 1.16; N 1.66 -2.28 -0.79; O -2.35 0.76 -1.93; N -0.71 3.09 -0.47; Al 2.20 1.79 -1.57; Al 2.85 0.84 1.43; O 1.63 1.12 2.67; Al -1.95 2.62 0.92; Al -2.45 -2.38 -0.43"}, "highest_top": {"distance_from_the_lowest_site_Å": 4.7, "film's_bonds_changed_since_then": {"broken": {"Al–O": 2}, "made": {"Al–O": 1}}, "neighbours_Å": "O 1.83, O 1.83, O 2.27, Al 2.27", "guest's_Bader_charge_e": 0.55, "cell's_moment_μB": 2.0, "guest's_Hirshfeld_moment_μB": 1.86, "highest_filled_level": {"over_the_film's_valence_edge_eV": 0.72, "share_on_the_guest": 0.77}, "lowest_empty_level": {"over_the_film's_valence_edge_eV": 2.61, "share_on_the_guest": 0.69}, "film's_strain_energy_eV": 2.82, "atoms_within_3.6_Å_of_the_guest_xyz": "O 1.54 -0.84 0.49; O -1.48 0.51 -0.95; O -1.24 -1.88 0.23; Al -0.04 2.26 0.25; Al 0.49 -2.31 0.67; O -0.11 1.47 2.11; Al -2.39 -1.01 -0.91; Al -0.78 1.30 -2.35; Al 2.91 -0.58 -0.56; O 0.75 0.74 -3.00; O -0.21 2.74 -1.59; O -1.47 -1.07 2.71; O 0.95 -3.05 -0.84; N 3.06 1.15 -1.28; N 1.44 3.20 0.70; O -1.44 3.25 0.42; Al 2.87 2.13 0.31; O 0.88 -2.47 2.45"}, "hops": [{"top_eV": 1.41, "neighbours_at_the_top_Å": "O 1.85, O 1.86, Al 2.27, O 2.30", "next_site_eV": 1.16, "neighbours_there_Å": "O 1.91, O 2.00, O 2.07, Al 2.27, O 2.36, O 2.47", "guest_moves_Å": 4.2, "film's_largest_move_Å": 0.8, "lesser_sites_passed": 2}, {"top_eV": 2.14, "neighbours_at_the_top_Å": "O 1.83, O 1.83, O 2.27, Al 2.27", "next_site_eV": 0.67, "neighbours_there_Å": "O 1.98, O 2.05, O 2.11, O 2.22, O 2.27", "guest_moves_Å": 3.0, "film's_largest_move_Å": 0.8}, {"top_eV": 1.73, "neighbours_at_the_top_Å": "O 2.10, O 2.15, O 2.17, O 2.21, Al 2.29, O 2.45, Al 2.46, Al 2.54", "next_site_eV": 0.53, "neighbours_there_Å": "O 1.91, O 2.00, O 2.22, O 2.40", "guest_moves_Å": 3.1, "film's_largest_move_Å": 0.7, "lesser_sites_passed": 2}, {"top_eV": 1.4, "neighbours_at_the_top_Å": "O 1.83, O 1.90, O 2.22, Al 2.60", "next_site_eV": 0.11, "neighbours_there_Å": "O 2.10, N 2.12, O 2.25, O 2.33", "guest_moves_Å": 4.1, "film's_largest_move_Å": 0.2, "lesser_sites_passed": 2}], "film's_bonds_changed_at_the_end": {"broken": {"Al–O": 1}, "made": {"Al–O": 2}}, "lasting_change_in_the_film_eV": 0.06}}}, "doubts": ["Some of these results are doubtful; see the notes after them."], "notes_on_the_results": {"doubts": ["In cell 1 the guest leaves the film damaged, so a lower way probably exists, which may be a collective one."]}, "run_times": ["further relaxations at one charge, in r²SCAN at the searches' cutoff, in our DFT code, 2 runs (113 atoms): 118 to 129 s each on one H100.", "a stretch of the search for hops, in r²SCAN at the searches' cutoff, in our DFT code, 3 runs (113 atoms): 878 to 1,840 s each on one H100.", "searches for saddles and their ends with a learned potential, and not DFT, 2 runs (113 atoms): 481 to 490 s each on one shared H100.", "saddles from proposed paths, in r²SCAN at the searches' cutoff, in our DFT code (113 atoms): 130 s on one H100.", "bands that could complete a lower chain, in r²SCAN at the searches' cutoff, in our DFT code (113 atoms): 79 s on one H100.", "single points in r²SCAN, with the search for lower states, in our DFT code, 8 runs (112 to 113 atoms): 34 to 651 s each on 8 vCPUs (AMD EPYC, AMD EPYC 9755).", "single points in r²SCAN, then r²SCAN+rVV10, then PBEsol, with the search for lower states, in our DFT code, 4 runs (113 atoms): 182 to 289 s each on 8 vCPUs (AMD EPYC, AMD EPYC 9755).", "single points in HSE06, then DD-PBE0, with the search for lower states, in our DFT code, 4 runs (113 atoms): 31 to 47 s each on one H100.", "relaxations of the film with the guest taken out, in r²SCAN at the searches' cutoff, in our DFT code, 2 runs (112 atoms): 142 to 164 s each on 4 vCPUs (AMD EPYC 9755)."]}